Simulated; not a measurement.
{"material": "amorphous Al₀.₈Zr₀.₂O₁.₆ on 3C-SiC", "family": "amorphous insulators on silicon, germanium and other cubic channels", "design": {"channel": "3C-SiC", "host": "Al", "guest": "Zr", "share": 0.2, "nitrogen": 0}, "what": "one periodic stack of amorphous Al₀.₈Zr₀.₂O₁.₆ and 3C-SiC(001), with two interfaces", "formula": "Al28Zr7C60O76Si70", "method": "A stack is periodic, with two abrupt interfaces on 3C-SiC(001), and has no native oxide, interlayer, hydrogen or fixed charge. Both of the channel's faces end in Si. The insulator has just enough extra anions to take the electrons of the faces' cut bonds. The insulator was melted and quenched between the faces by the learned potential PET-MAD, with every mass set to 25 u, under restraints that keep the channel whole, its back bonds free of anions, the anions apart and the film unpolarised. Then r²SCAN relaxed it for up to about eight steps at one k-point, with the channel's inner planes held, and lined up the two sides by the potentials at their atoms. The insulator's edges are medians over 6 cells of the glass alone, which PET-MAD quenched and r²SCAN relaxed. They are from PBE0 with 1/ε∞ of exact exchange, in one snapshot of PET-MAD's zero-point and 300 K vibrations. The channel's edges are HSE06's at r²SCAN's lattice, with the valence edge raised as spin–orbit coupling raises r²SCAN's. The code is our DFT code, but for the channel's lattice and spin–orbit shift and the glass's ε∞, which are VASP's.", "check_against_measurements": {"summary": "This method failed its check, against internal photoemission from one group on 12 channels and photoemission from seven groups on silicon. Between channels, a change in the insulator's conduction edge over the channel's valence edge was 0.68 eV off (root mean square), where 0.5 was allowed and predicting no change gives 0.70. A change of insulator was 0.69 eV off for electrons, against 0.64, and 0.87 for holes, against 0.92. Without silica, both were about twice as far off as predicting no change. Against internal photoemission, the conduction edges of insulators other than silica lay 0.5 eV too low on silicon, on average, and 0.5 eV too high on germanium. Barriers for holes were 0.7 eV too high on average, and Al₂O₃'s and HfO₂'s on silicon 0.9 to 2.3 eV too high. Nine of the alloy channels weren't compared, SiGe among them. The channel's gap, which the barrier for electrons subtracts, is unchecked, as are the density, the permittivity and the bonds.", "properties": {}}, "caveats": ["The potential feels no long-range field, and it sets where the ions near the interface end up, and so the interface's dipole. Melting eight pairs again in r²SCAN moved their mean barriers by up to 0.7 eV, and the standard errors leave that out.", "A stack has a gap if r²SCAN gives it over 0.3 eV at its one k-point. The others are averaged in, and the mean is unsound if they are the majority.", "By our own rule, a cell is partly crystallised if its cations' strongest Bragg peak is over half a perfect crystal's. Glassy ones have 0.15 to 0.4 of it, and some lie between.", "The hybrid's gaps of these glasses can miss those of real films by about 2 eV either way. Silica's is 9.9 eV against a measured 8.9 (Afanas'ev and Stesmans, 2000)."], "this_stack": {"electron_barrier_ev": 2.24, "hole_barrier_ev": 2.452, "r2scan_gap_at_one_k_point_ev": 2.633}, "mean_of_all_stacks": {"electron_barrier_ev": 2.223, "hole_barrier_ev": 2.474, "percent_with_a_gap": 100.0}, "partly_crystallised": false, "strongest_bragg_peak_of_the_cations": 0.355, "mean_atom_of_the_channel_faces": {"bonds_to_insulator_anions": 2.05, "bonds_to_insulator_cations": 0.0, "bonds_along_the_face": 0.0, "share_with_under_four_bonds": 0.0}, "largest_force_left_ev_angstrom": 0.064, "quench_ps": 13.8, "structure_from_learned_potential": {"lattice_angstrom": [[8.708, 4.354, 0.0], [-4.354, 8.708, 0.0], [0.0, 0.0, 29.596]], "sites_fractional": [["Si", 0.9769, 0.9787, 0.4434], ["Si", 0.32, 0.1191, 0.4449], ["Si", 0.2037, 0.4058, 0.4368], ["Si", 0.4867, 0.497, 0.4354], ["Si", 0.4134, 0.8051, 0.4371], ["Si", 0.6916, 0.8959, 0.4378], ["Si", 0.6066, 0.206, 0.4373], ["Si", 0.9163, 0.289, 0.4516], ["Si", 0.7679, 0.5937, 0.4436], ["Si", 0.1318, 0.7054, 0.4437], ["C", 0.2535, 0.2501, 0.4042], ["C", 0.3506, 0.9605, 0.4067], ["C", 0.4507, 0.6521, 0.4011], ["C", 0.5487, 0.3493, 0.4014], ["C", 0.6499, 0.0516, 0.4033], ["C", 0.7455, 0.7449, 0.4038], ["C", 0.85, 0.447, 0.4102], ["C", 0.9521, 0.144, 0.4091], ["C", 0.0489, 0.8427, 0.406], ["C", 0.1535, 0.5565, 0.4036], ["Si", 0.0996, 0.1972, 0.3693], ["Si", 0.1982, 0.9028, 0.3691], ["Si", 0.2997, 0.602, 0.366], ["Si", 0.3996, 0.2988, 0.366], ["Si", 0.4993, 0.003, 0.3671], ["Si", 0.6003, 0.6988, 0.3658], ["Si", 0.7043, 0.4003, 0.3683], ["Si", 0.8032, 0.1008, 0.3682], ["Si", 0.9, 0.795, 0.3682], ["Si", 0.9977, 0.5017, 0.3701], ["C", 0.15, 0.05, 0.331], ["C", 0.45, 0.15, 0.331], ["C", 0.35, 0.45, 0.331], ["C", 0.65, 0.55, 0.331], ["C", 0.55, 0.85, 0.331], ["C", 0.85, 0.95, 0.331], ["C", 0.75, 0.25, 0.331], ["C", 0.05, 0.35, 0.331], ["C", 0.95, 0.65, 0.331], ["C", 0.25, 0.75, 0.331], ["Si", 0.0, 0.0, 0.2942], ["Si", 0.3, 0.1, 0.2942], ["Si", 0.2, 0.4, 0.2942], ["Si", 0.5, 0.5, 0.2942], ["Si", 0.4, 0.8, 0.2942], ["Si", 0.7, 0.9, 0.2942], ["Si", 0.6, 0.2, 0.2942], ["Si", 0.9, 0.3, 0.2942], ["Si", 0.8, 0.6, 0.2942], ["Si", 0.1, 0.7, 0.2942], ["C", 0.25, 0.25, 0.2575], ["C", 0.35, 0.95, 0.2575], ["C", 0.45, 0.65, 0.2575], ["C", 0.55, 0.35, 0.2575], ["C", 0.65, 0.05, 0.2575], ["C", 0.75, 0.75, 0.2575], ["C", 0.85, 0.45, 0.2575], ["C", 0.95, 0.15, 0.2575], ["C", 0.05, 0.85, 0.2575], ["C", 0.15, 0.55, 0.2575], ["Si", 0.1, 0.2, 0.2207], ["Si", 0.2, 0.9, 0.2207], ["Si", 0.3, 0.6, 0.2207], ["Si", 0.4, 0.3, 0.2207], ["Si", 0.5, 1.0, 0.2207], ["Si", 0.6, 0.7, 0.2207], ["Si", 0.7, 0.4, 0.2207], ["Si", 0.8, 0.1, 0.2207], ["Si", 0.9, 0.8, 0.2207], ["Si", 1.0, 0.5, 0.2207], ["C", 0.15, 0.05, 0.1839], ["C", 0.45, 0.15, 0.1839], ["C", 0.35, 0.45, 0.1839], ["C", 0.65, 0.55, 0.1839], ["C", 0.55, 0.85, 0.1839], ["C", 0.85, 0.95, 0.1839], ["C", 0.75, 0.25, 0.1839], ["C", 0.05, 0.35, 0.1839], ["C", 0.95, 0.65, 0.1839], ["C", 0.25, 0.75, 0.1839], ["Si", 0.0, 0.0, 0.1471], ["Si", 0.3, 0.1, 0.1471], ["Si", 0.2, 0.4, 0.1471], ["Si", 0.5, 0.5, 0.1471], ["Si", 0.4, 0.8, 0.1471], ["Si", 0.7, 0.9, 0.1471], ["Si", 0.6, 0.2, 0.1471], ["Si", 0.9, 0.3, 0.1471], ["Si", 0.8, 0.6, 0.1471], ["Si", 0.1, 0.7, 0.1471], ["C", 0.25, 0.25, 0.1103], ["C", 0.35, 0.95, 0.1103], ["C", 0.45, 0.65, 0.1103], ["C", 0.55, 0.35, 0.1103], ["C", 0.65, 0.05, 0.1103], ["C", 0.75, 0.75, 0.1103], ["C", 0.85, 0.45, 0.1103], ["C", 0.95, 0.15, 0.1103], ["C", 0.05, 0.85, 0.1103], ["C", 0.15, 0.55, 0.1103], ["Si", 0.1028, 0.2032, 0.0719], ["Si", 0.1998, 0.9033, 0.0746], ["Si", 0.2967, 0.6008, 0.0744], ["Si", 0.395, 0.3004, 0.0712], ["Si", 0.5032, 1.0, 0.0721], ["Si", 0.6013, 0.6984, 0.0754], ["Si", 0.6999, 0.4, 0.0752], ["Si", 0.7961, 0.0994, 0.0725], ["Si", 0.8971, 0.8019, 0.0741], ["Si", 0.0015, 0.4995, 0.0739], ["C", 0.1508, 0.0518, 0.035], ["C", 0.4506, 0.1495, 0.0316], ["C", 0.3392, 0.4546, 0.0348], ["C", 0.6492, 0.5486, 0.0395], ["C", 0.5538, 0.8435, 0.0379], ["C", 0.8426, 0.9492, 0.0337], ["C", 0.7487, 0.2538, 0.0376], ["C", 0.0526, 0.3527, 0.033], ["C", 0.9494, 0.6511, 0.0396], ["C", 0.2485, 0.7534, 0.0396], ["Si", 0.9967, 0.0022, 0.0008], ["Si", 0.3058, 0.0713, 0.9958], ["Si", 0.1864, 0.4368, 0.9923], ["Si", 0.4946, 0.5121, 0.0039], ["Si", 0.4029, 0.7889, 0.0043], ["Si", 0.6995, 0.8636, 0.9963], ["Si", 0.597, 0.2349, 0.9983], ["Si", 0.8967, 0.3, 0.0007], ["Si", 0.8043, 0.5856, 0.0046], ["Si", 0.0929, 0.72, 0.0048], ["O", 0.006, 0.7733, 0.829], ["Al", 0.0356, 0.9434, 0.8365], ["O", 0.0676, 0.366, 0.4647], ["O", 0.992, 0.9899, 0.5644], ["Zr", 0.4512, 0.3343, 0.6589], ["O", 0.5219, 0.5016, 0.7009], ["O", 0.5044, 0.2425, 0.7217], ["O", 0.7966, 0.496, 0.6452], ["O", 0.1738, 0.2122, 0.5713], ["O", 0.5688, 0.9962, 0.6748], ["O", 0.949, 0.3165, 0.8927], ["Al", 0.1257, 0.2495, 0.6271], ["O", 0.7529, 0.9638, 0.613], ["O", 0.5379, 0.8824, 0.8184], ["Zr", 0.108, 0.4423, 0.7087], ["Al", 0.6188, 0.8401, 0.7042], ["O", 0.6182, 0.5368, 0.466], ["O", 0.2402, 0.8686, 0.5564], ["O", 0.3856, 0.4206, 0.5497], ["Al", 0.9463, 0.5769, 0.6223], ["O", 0.3478, 0.4494, 0.4627], ["O", 0.4666, 0.5011, 0.7841], ["O", 0.5563, 0.4404, 0.6136], ["Al", 0.1093, 0.388, 0.8907], ["O", 0.3549, 0.9206, 0.9751], ["O", 0.4732, 0.1648, 0.4688], ["Al", 0.0848, 0.1123, 0.5273], ["Al", 0.9114, 0.1483, 0.9015], ["O", 0.6797, 0.2621, 0.7896], ["O", 0.2494, 0.3359, 0.7576], ["Zr", 0.3922, 0.2261, 0.546], ["O", 0.4851, 0.0853, 0.8798], ["Al", 0.6675, 0.7961, 0.6014], ["Al", 0.5849, 0.0681, 0.6136], ["O", 0.7569, 0.078, 0.8769], ["Al", 0.8757, 0.0143, 0.7471], ["O", 0.0468, 0.8588, 0.9755], ["O", 0.4272, 0.1071, 0.7913], ["O", 0.2015, 0.2613, 0.8533], ["Al", 0.9043, 0.0588, 0.6097], ["O", 0.2545, 0.0329, 0.7281], ["Al", 0.1393, 0.9748, 0.6858], ["O", 0.0668, 0.6718, 0.4919], ["Al", 0.1105, 0.6505, 0.8073], ["O", 0.6107, 0.1729, 0.5556], ["O", 0.0429, 0.4077, 0.6423], ["Al", 0.6528, 0.1287, 0.7038], ["O", 0.5519, 0.8506, 0.4658], ["O", 0.2494, 0.1446, 0.4951], ["O", 0.1363, 0.5909, 0.9745], ["Al", 0.3489, 0.8443, 0.6014], ["O", 0.469, 0.777, 0.7318], ["O", 0.669, 0.1768, 0.9544], ["O", 0.6307, 0.7253, 0.6549], ["Zr", 0.2727, 0.0917, 0.8817], ["Al", 0.7734, 0.2426, 0.5347], ["Al", 0.8302, 0.3065, 0.7579], ["O", 0.0022, 0.3349, 0.7668], ["O", 0.0197, 0.6501, 0.6732], ["Al", 0.7292, 0.3577, 0.6125], ["O", 0.8491, 0.4454, 0.976], ["O", 0.8224, 0.6497, 0.491], ["O", 0.0313, 0.598, 0.7555], ["Zr", 0.0596, 0.7934, 0.5458], ["O", 0.767, 0.7219, 0.7216], ["O", 0.3579, 0.6617, 0.612], ["Al", 0.1414, 0.3487, 0.8047], ["O", 0.4495, 0.6512, 0.9759], ["Zr", 0.3692, 0.8909, 0.7832], ["O", 0.8256, 0.9417, 0.4667], ["Al", 0.4648, 0.5565, 0.579], ["O", 0.0971, 0.6446, 0.5949], ["O", 0.6907, 0.9838, 0.748], ["O", 0.8442, 0.6971, 0.583], ["O", 0.7592, 0.4209, 0.5531], ["Al", 0.5801, 0.3984, 0.7567], ["O", 0.0759, 0.9701, 0.4865], ["O", 0.6493, 0.2288, 0.6505], ["O", 0.247, 0.2899, 0.6722], ["Al", 0.3957, 0.6091, 0.7427], ["O", 0.2239, 0.9529, 0.8318], ["Al", 0.3405, 0.1839, 0.7454], ["O", 0.9291, 0.043, 0.801], ["O", 0.6333, 0.9155, 0.9504], ["O", 0.7464, 0.4463, 0.7334], ["O", 0.9346, 0.2082, 0.5054], ["O", 0.7316, 0.2576, 0.4705], ["Zr", 0.6216, 0.0669, 0.8185], ["O", 0.7635, 0.7193, 0.9755], ["O", 0.2706, 0.7021, 0.7829], ["O", 0.047, 0.0931, 0.6496], ["Al", 0.9458, 0.7224, 0.7226], ["O", 0.833, 0.1696, 0.7173], ["O", 0.9432, 0.148, 0.9699], ["Al", 0.6225, 0.0548, 0.9165], ["O", 0.1984, 0.3804, 0.9414], ["O", 0.1223, 0.497, 0.8403], ["Al", 0.692, 0.5751, 0.6883], ["O", 0.2819, 0.7546, 0.4647], ["O", 0.2288, 0.855, 0.6512], ["Al", 0.2012, 0.6711, 0.6463], ["O", 0.0478, 0.0363, 0.8884], ["O", 0.5941, 0.6679, 0.5596], ["O", 0.8532, 0.2244, 0.5932], ["O", 0.418, 0.1713, 0.6125], ["O", 0.5123, 0.9087, 0.5926], ["O", 0.2689, 0.1359, 0.9475], ["Al", 0.75, 0.5965, 0.5409], ["O", 0.5372, 0.3778, 0.9755], ["O", 0.9921, 0.9019, 0.7175], ["O", 0.2636, 0.573, 0.6964]]}, "structure_after_r2scan": {"lattice_angstrom": [[8.708, 4.354, 0.0], [-4.354, 8.708, 0.0], [0.0, 0.0, 29.596]], "sites_fractional": [["Si", 0.9793, 0.9782, 0.4435], ["Si", 0.3222, 0.1185, 0.4449], ["Si", 0.2044, 0.4058, 0.4371], ["Si", 0.4874, 0.4973, 0.4355], ["Si", 0.4141, 0.805, 0.4368], ["Si", 0.693, 0.8957, 0.4378], ["Si", 0.6091, 0.206, 0.4375], ["Si", 0.9175, 0.2868, 0.4512], ["Si", 0.7693, 0.5919, 0.4434], ["Si", 0.1316, 0.7047, 0.4436], ["C", 0.2543, 0.2497, 0.4046], ["C", 0.3518, 0.9609, 0.4067], ["C", 0.451, 0.6519, 0.401], ["C", 0.5494, 0.3489, 0.4017], ["C", 0.6512, 0.0518, 0.4035], ["C", 0.7462, 0.7444, 0.404], ["C", 0.8502, 0.4462, 0.4099], ["C", 0.9531, 0.1429, 0.4089], ["C", 0.0494, 0.8419, 0.406], ["C", 0.1537, 0.5558, 0.4038], ["Si", 0.1002, 0.1972, 0.3695], ["Si", 0.1987, 0.9025, 0.3692], ["Si", 0.2998, 0.6021, 0.3662], ["Si", 0.4003, 0.2987, 0.3663], ["Si", 0.5002, 0.0036, 0.3673], ["Si", 0.6008, 0.6987, 0.366], ["Si", 0.7043, 0.4005, 0.3684], ["Si", 0.804, 0.1005, 0.3683], ["Si", 0.9002, 0.7949, 0.3684], ["Si", 0.9978, 0.5013, 0.3702], ["C", 0.15, 0.05, 0.331], ["C", 0.45, 0.15, 0.331], ["C", 0.35, 0.45, 0.331], ["C", 0.65, 0.55, 0.331], ["C", 0.55, 0.85, 0.331], ["C", 0.85, 0.95, 0.331], ["C", 0.75, 0.25, 0.331], ["C", 0.05, 0.35, 0.331], ["C", 0.95, 0.65, 0.331], ["C", 0.25, 0.75, 0.331], ["Si", 0.0, 0.0, 0.2942], ["Si", 0.3, 0.1, 0.2942], ["Si", 0.2, 0.4, 0.2942], ["Si", 0.5, 0.5, 0.2942], ["Si", 0.4, 0.8, 0.2942], ["Si", 0.7, 0.9, 0.2942], ["Si", 0.6, 0.2, 0.2942], ["Si", 0.9, 0.3, 0.2942], ["Si", 0.8, 0.6, 0.2942], ["Si", 0.1, 0.7, 0.2942], ["C", 0.25, 0.25, 0.2575], ["C", 0.35, 0.95, 0.2575], ["C", 0.45, 0.65, 0.2575], ["C", 0.55, 0.35, 0.2575], ["C", 0.65, 0.05, 0.2575], ["C", 0.75, 0.75, 0.2575], ["C", 0.85, 0.45, 0.2575], ["C", 0.95, 0.15, 0.2575], ["C", 0.05, 0.85, 0.2575], ["C", 0.15, 0.55, 0.2575], ["Si", 0.1, 0.2, 0.2207], ["Si", 0.2, 0.9, 0.2207], ["Si", 0.3, 0.6, 0.2207], ["Si", 0.4, 0.3, 0.2207], ["Si", 0.5, 1.0, 0.2207], ["Si", 0.6, 0.7, 0.2207], ["Si", 0.7, 0.4, 0.2207], ["Si", 0.8, 0.1, 0.2207], ["Si", 0.9, 0.8, 0.2207], ["Si", 1.0, 0.5, 0.2207], ["C", 0.15, 0.05, 0.1839], ["C", 0.45, 0.15, 0.1839], ["C", 0.35, 0.45, 0.1839], ["C", 0.65, 0.55, 0.1839], ["C", 0.55, 0.85, 0.1839], ["C", 0.85, 0.95, 0.1839], ["C", 0.75, 0.25, 0.1839], ["C", 0.05, 0.35, 0.1839], ["C", 0.95, 0.65, 0.1839], ["C", 0.25, 0.75, 0.1839], ["Si", 0.0, 0.0, 0.1471], ["Si", 0.3, 0.1, 0.1471], ["Si", 0.2, 0.4, 0.1471], ["Si", 0.5, 0.5, 0.1471], ["Si", 0.4, 0.8, 0.1471], ["Si", 0.7, 0.9, 0.1471], ["Si", 0.6, 0.2, 0.1471], ["Si", 0.9, 0.3, 0.1471], ["Si", 0.8, 0.6, 0.1471], ["Si", 0.1, 0.7, 0.1471], ["C", 0.25, 0.25, 0.1103], ["C", 0.35, 0.95, 0.1103], ["C", 0.45, 0.65, 0.1103], ["C", 0.55, 0.35, 0.1103], ["C", 0.65, 0.05, 0.1103], ["C", 0.75, 0.75, 0.1103], ["C", 0.85, 0.45, 0.1103], ["C", 0.95, 0.15, 0.1103], ["C", 0.05, 0.85, 0.1103], ["C", 0.15, 0.55, 0.1103], ["Si", 0.1028, 0.2028, 0.0718], ["Si", 0.2, 0.9027, 0.0745], ["Si", 0.2966, 0.6009, 0.0744], ["Si", 0.3957, 0.3006, 0.0713], ["Si", 0.5031, 0.9997, 0.0721], ["Si", 0.6014, 0.6984, 0.0752], ["Si", 0.6999, 0.3999, 0.075], ["Si", 0.7965, 0.0995, 0.0726], ["Si", 0.8973, 0.8012, 0.0741], ["Si", 0.0016, 0.4994, 0.0737], ["C", 0.1513, 0.0513, 0.0351], ["C", 0.4513, 0.1494, 0.0318], ["C", 0.3397, 0.455, 0.0352], ["C", 0.6492, 0.5486, 0.0394], ["C", 0.5535, 0.8434, 0.0379], ["C", 0.8432, 0.9489, 0.0341], ["C", 0.749, 0.2532, 0.0374], ["C", 0.0532, 0.3519, 0.0328], ["C", 0.949, 0.6506, 0.0395], ["C", 0.2483, 0.7529, 0.0394], ["Si", 0.9973, 0.0004, 0.0012], ["Si", 0.3067, 0.0718, 0.9965], ["Si", 0.1888, 0.4363, 0.993], ["Si", 0.4944, 0.5121, 0.0041], ["Si", 0.4027, 0.7889, 0.0043], ["Si", 0.7004, 0.8641, 0.9971], ["Si", 0.5977, 0.2349, 0.9982], ["Si", 0.8967, 0.3004, 0.0006], ["Si", 0.8039, 0.5861, 0.0044], ["Si", 0.0927, 0.7182, 0.0048], ["O", 0.0197, 0.7663, 0.8289], ["Al", 0.0494, 0.936, 0.8375], ["O", 0.0672, 0.3656, 0.4644], ["O", 0.0053, 0.9848, 0.5652], ["Zr", 0.4655, 0.326, 0.6596], ["O", 0.5365, 0.4947, 0.7017], ["O", 0.5182, 0.2348, 0.7221], ["O", 0.812, 0.4883, 0.6462], ["O", 0.1846, 0.205, 0.5725], ["O", 0.5846, 0.9889, 0.6759], ["O", 0.9633, 0.3106, 0.8922], ["Al", 0.1393, 0.2414, 0.6284], ["O", 0.7663, 0.9565, 0.6135], ["O", 0.5504, 0.8746, 0.8189], ["Zr", 0.1224, 0.4343, 0.7099], ["Al", 0.634, 0.8328, 0.7054], ["O", 0.6193, 0.5369, 0.4657], ["O", 0.2555, 0.8628, 0.5567], ["O", 0.4005, 0.4108, 0.5504], ["Al", 0.9608, 0.5705, 0.6231], ["O", 0.3484, 0.4503, 0.463], ["O", 0.4788, 0.4932, 0.7846], ["O", 0.57, 0.4333, 0.6147], ["Al", 0.1232, 0.3831, 0.8914], ["O", 0.3554, 0.9211, 0.975], ["O", 0.4764, 0.1635, 0.4693], ["Al", 0.0915, 0.11, 0.5273], ["Al", 0.9227, 0.1437, 0.9022], ["O", 0.6919, 0.2541, 0.7901], ["O", 0.2623, 0.3263, 0.7581], ["Zr", 0.4021, 0.2164, 0.5462], ["O", 0.4943, 0.0801, 0.8792], ["Al", 0.6807, 0.789, 0.6026], ["Al", 0.5974, 0.0605, 0.6143], ["O", 0.7673, 0.0739, 0.8776], ["Al", 0.8902, 0.0068, 0.7482], ["O", 0.0465, 0.8573, 0.9758], ["O", 0.4407, 0.0969, 0.7901], ["O", 0.2155, 0.2535, 0.8543], ["Al", 0.9163, 0.0529, 0.6104], ["O", 0.2664, 0.0235, 0.7284], ["Al", 0.1516, 0.966, 0.6863], ["O", 0.07, 0.6715, 0.4926], ["Al", 0.1243, 0.643, 0.8079], ["O", 0.6217, 0.1638, 0.5563], ["O", 0.0592, 0.4009, 0.6437], ["Al", 0.6674, 0.1214, 0.7048], ["O", 0.5526, 0.8505, 0.4655], ["O", 0.2542, 0.1423, 0.4957], ["O", 0.1353, 0.5887, 0.9745], ["Al", 0.3623, 0.8364, 0.602], ["O", 0.4835, 0.77, 0.7329], ["O", 0.6705, 0.1823, 0.9535], ["O", 0.6466, 0.718, 0.6561], ["Zr", 0.2823, 0.0842, 0.8837], ["Al", 0.7812, 0.2367, 0.5351], ["Al", 0.8437, 0.299, 0.7594], ["O", 0.0153, 0.3276, 0.7684], ["O", 0.0336, 0.6446, 0.6738], ["Al", 0.7431, 0.3508, 0.6135], ["O", 0.8492, 0.4458, 0.976], ["O", 0.8277, 0.6423, 0.4909], ["O", 0.0468, 0.5901, 0.7559], ["Zr", 0.0739, 0.7893, 0.5468], ["O", 0.7812, 0.7134, 0.7232], ["O", 0.3714, 0.6536, 0.6124], ["Al", 0.1559, 0.3398, 0.8056], ["O", 0.4489, 0.651, 0.976], ["Zr", 0.3812, 0.8832, 0.7839], ["O", 0.8274, 0.941, 0.4666], ["Al", 0.4789, 0.5479, 0.5796], ["O", 0.1115, 0.6372, 0.5955], ["O", 0.706, 0.9754, 0.7491], ["O", 0.8583, 0.6898, 0.5839], ["O", 0.7692, 0.4144, 0.554], ["Al", 0.5931, 0.3912, 0.7573], ["O", 0.0794, 0.9701, 0.4863], ["O", 0.6626, 0.2215, 0.6512], ["O", 0.2619, 0.2796, 0.6732], ["Al", 0.4106, 0.6019, 0.7431], ["O", 0.2372, 0.9449, 0.8333], ["Al", 0.3532, 0.175, 0.7447], ["O", 0.9471, 0.0371, 0.8015], ["O", 0.6368, 0.9202, 0.9514], ["O", 0.7604, 0.438, 0.7343], ["O", 0.9401, 0.2044, 0.5056], ["O", 0.7357, 0.2564, 0.4708], ["Zr", 0.6314, 0.0593, 0.8192], ["O", 0.7631, 0.7202, 0.9757], ["O", 0.2838, 0.6943, 0.7831], ["O", 0.0591, 0.0853, 0.6505], ["Al", 0.9596, 0.7144, 0.7235], ["O", 0.8467, 0.1624, 0.7185], ["O", 0.9446, 0.1455, 0.9698], ["Al", 0.631, 0.0566, 0.9167], ["O", 0.2097, 0.3811, 0.9422], ["O", 0.1384, 0.4896, 0.8405], ["Al", 0.7068, 0.5675, 0.6895], ["O", 0.2816, 0.7558, 0.4641], ["O", 0.2416, 0.8469, 0.6516], ["Al", 0.215, 0.6626, 0.6469], ["O", 0.0573, 0.0291, 0.8893], ["O", 0.6081, 0.6607, 0.561], ["O", 0.865, 0.2179, 0.594], ["O", 0.4308, 0.1622, 0.6134], ["O", 0.5257, 0.9003, 0.5939], ["O", 0.2721, 0.1375, 0.948], ["Al", 0.7639, 0.5902, 0.5417], ["O", 0.5359, 0.3774, 0.976], ["O", 0.0055, 0.894, 0.7183], ["O", 0.2778, 0.5654, 0.6971]]}, "definitions": "The barrier for holes is the channel's valence edge less the insulator's, and that for electrons is the insulator's conduction edge less the channel's. By our own rule, the glass's valence edge passes over one filled level for every 20 anions, which in oxides usually puts it 0.2 to 0.7 eV under the highest, and with nitrogen can put it further. Its conduction edge passes over up to as many empty levels that are spread over fewer than ten atoms.", "run_times": ["r²SCAN and HSE06 on the channel's crystal in our DFT code (8 atoms): 9 s on 16 vCPUs (AMD EPYC).", "melt, quench and vibrations of the glass with PET-MAD, 6 runs (117 atoms): 1,742 to 2,036 s each on 4 vCPUs (AMD EPYC).", "r²SCAN relaxation of the glass in our DFT code, 6 runs (117 atoms): 76 to 155 s each on 16 vCPUs (AMD EPYC).", "levels of the glass in our DFT code, once with HSE06 and twice with dielectric-dependent PBE0, 6 runs (117 atoms): 183 to 351 s each on 16 vCPUs (AMD EPYC, Intel Xeon).", "melt and quench of the insulator on the channel with PET-MAD, 10 runs (241 atoms): 637 to 1,521 s each on 16 vCPUs (AMD EPYC, Intel Xeon).", "r²SCAN relaxation of the stack in our DFT code, 10 runs (241 atoms): 61 to 133 s each on 16 vCPUs (AMD EPYC, Intel Xeon)."]}